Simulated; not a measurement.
{"step": "Al(CH3CH(CH2)CH3)3* → Al(CH3CH(CH2)CH3)2* + CH3CH(CH2)CH3*", "covered_by": "Me-amd*, 3 in the cell, or 1.6 a nm²", "abbreviations": {"CH3CH(CH2)CH3": "isobutyl, C4H9", "Me-amd": "N,N'-dimethylacetamidinate, C4H9N2"}, "face": "θ-CuAl₂(001)", "about": "Part of a network of reactions for the thermal atomic layer deposition of CuAl2 on itself. The slab was cut from the crystal at rev-vdW-DF2's lattice (a = 6.044, c = 4.870 Å), and is 7.1 Å thick, with its lowest 55% of atoms held and Al outermost. In rev-vdW-DF2 it had the lowest surface energy of 29 endings of 9 low-index faces that aren't polar, each in its smallest cell, at chemical potentials midway between those of the film's equilibria with its two neighbouring solids. In rev-vdW-DF2's tests of this slab with Cl, CO and an adatom, a finer k-mesh than the energies' moved an energy of adsorption by up to 0.07 eV (5.8%), a wider cell (where the site was the same) by 0.02 eV (1.8%), and more held layers by 0.10 eV (8.0%), where the percentages are of those energies' mean size. The film is taken to be this form of the crystal, though it may grow in another, or be amorphous.", "method": "Plane-wave PAW DFT in our DFT code. rev-vdW-DF2 made the structures and vibrations, from starts that learned potentials proposed, and r²SCAN+rVV10, optB88-vdW and RPBE are single points on those structures. optB88-vdW is close kin to rev-vdW-DF2, so their agreement shows little. RPBE has no dispersion, so it binds large fragments too weakly, to the slab and to each other. A star marks what is adsorbed. Energies are electronic, with no zero-point energy unless they say so. PET-MAD ran with D3 dispersion. The slab is Al80Cu30, with its lowest 60 atoms held, in a cell of 1.83 nm² by 27.5 Å, with a dipole correction. Its k-mesh is 2×2 shifted for structures and 3×3 for energies, which are extrapolated from a Gaussian smearing of 0.2 eV. Each energy had a search for lower electronic states. rev-vdW-DF2's also tested for a magnet, and the other methods have spin only where it found one. In a bond or a structure the slab's atoms are marked (s) and the layer's (l), and z is from the slab's highest atom under the layer alone. Atoms count as bonded within 1.22 times the sum of their covalent radii plus 0.1 Å, and hollows of different stacking aren't told apart. Wavenumbers are with the slab held still, so by the reduced mass the stretch of a bond to one of its atoms is too low, by up to about half where that atom is much the lighter. The layer is held still too, so the stretch of a heavy atom's bond to one of its light atoms can be several times too low. The layer's copies are spectators, and whatever the equation names is added to them. Every structure has that same count, which stay whole on the slab but are arranged anew, and its energy is taken against the layer alone, as its own search arranged it, which needn't be the lowest way. What is added can squeeze the spectators into the rest of a small cell, which can cost more than on a wide face at this coverage. Only a metal atom that is added, bare or in a complex, may bond to spectators, and not if one of its ligands is their like. Any other bond to one counts as another species, and so as another step. Whether such a layer would form, or last at a process's temperature, isn't tested here. Each reactant and product is at its lowest found, in a cell of its own with the whole layer. But Al(CH3CH(CH2)CH3)3* was sought by landing the free molecule, so a lower form may lie behind a barrier. A path may pass through such a form, and the values still count from the given one.", "the_layer_alone_in_rev-vdW-DF2": {"copies_by_their_bonds": {"N to 1 Al (×2)": 3}}, "search": "The learned potential PET-MAD began 18 scans and 40 guesses with the bonds half made, tried tops in 80 further arrangements of the spectators, and refined the lowest. DFT tried 3 of its lowest paths, and a lower one may exist. Moves between sites, of the spectators too, are taken to be faster than the step.", "known_errors": ["Against 15 barriers of small molecules on Ru, Rh, Ir and NiAl, derived from measurements (three are those of functionals that match molecular beams, one of them RPBE), the mean absolute error was 0.41 eV (46% of the mean size) in rev-vdW-DF2, 0.50 (55%) in r²SCAN+rVV10, 0.35 (39%) in optB88-vdW and 0.16 (18%) in RPBE. On average rev-vdW-DF2 put the 7 from the gas 0.56 eV (77%) too low, the 5 splittings on the surface 0.29 eV (31%) too low and the 3 recombinations 0.28 eV (22%) too high. In rev-vdW-DF2, 29 differences between them of over 0.2 eV (0.87 on average) were 58% off, and 86% had the right sign. So rev-vdW-DF2 missed our pass mark (0.2 eV and 25%, with differences under 50% off and 85% right in sign). RPBE met it. Trends between faces are barely tested. No measured case had a halogen, a precursor or a large ligand, or was on Mo or a silicide.", "In all 26 whole reactions that were checked against tabulated enthalpies (of metal halides, carbonyls and RuO₄), all four methods put the way from the gaseous precursor to the film too far uphill, by a mean 1.6 to 1.9 eV a molecule (47% to 57% of the mean size). Their spread doesn't show this error, and how it's shared among the steps is unknown.", "That check is of clean faces. Among spectators only two values were checked, water's binding among O on Ru and CO's barrier to burning among O on Rh (with 0.44 of a layer, against the measured 0.5), and the mean absolute error was 0.18 eV (20% of the mean size) in rev-vdW-DF2, 0.33 (37%) in r²SCAN+rVV10, 0.18 (21%) in optB88-vdW and 0.27 (30%) in RPBE. These are too few for a pass.", "A lower arrangement may exist. A fragment that is no step's reactant has seldom had such a start.", "Of 161 random states and tops on covered faces, a search twice as long from another seed found one lower by over 0.1 eV for 29 (18%), by 1.12 eV at most, and only a higher one for 25. It found one for 1 of the 2 that had none.", "In 14 random cases with no spin in the narrower cells, VASP's r²SCAN+rVV10 gave the saddles' heights over their two ends within 0.008 eV of this program's on average (1.0% of their mean size), and 0.04 eV at worst."], "outcome": "The top is a saddle that was converged on DFT's forces, with a negative curvature along its mode. DFT relaxations from its two sides gave the structures before and after it. Those could stop at 0.05 eV/Å, so either may be a shelf and no true minimum.", "top_above_the_reactants_eV": {"covered": {"rev-vdW-DF2": 0.23, "r²SCAN+rVV10": 0.13, "optB88-vdW": 0.32, "RPBE": 0.35, "range": "0.22 eV, 85% of their mean size (0.19 eV without RPBE)"}}, "top_above_the_free_molecule_eV": {"covered": {"rev-vdW-DF2": -1.24, "r²SCAN+rVV10": -1.25, "optB88-vdW": -1.51, "RPBE": 1.3, "range": "2.81 eV, 212% of their mean size (0.27 eV without RPBE)", "signs": "differ, but only by RPBE's"}}, "entrance": "PET-MAD pressed the molecule through the layer onto the slab and lifted it off in several ways, and DFT relaxed only the highest point of the lowest one or two, with the height of its centre held and springs that keep its bonds from stretching far, which can raise it. A point whose layer then moved by over 0.8 Å is passed over, so the easiest way in may be lower. It lay 4.7 Å from the slab, and at -0.32 eV against the free molecule in rev-vdW-DF2. So no clear barrier over the gas was seen, but the potential may hide one further in.", "rates": {"about": "By transition-state theory, at kT/h over the highest in free energy of the top and the two sides, with no tunnelling, diffusion or count of equivalent paths. Where two fragments meet, a constant is per site, and is to be multiplied by both coverages. The adsorbate's atoms vibrate harmonically on a rigid slab, with imaginary modes and those under 50 cm⁻¹ raised to that, which understates the entropy of what is loosely bound. They leave out the layer's own vibrations and the entropy of its arrangements. The products apart have no energy here, so no rise to them is counted.", "°C": [200, 300, 400], "forward": {"rev-vdW-DF2_zero_point_change_to_the_top_eV": 0.0, "rev-vdW-DF2_prefactor_over_the_top_at_300_°C_per_s": "1.1e+12", "log10_rate_constant_per_s": {"rev-vdW-DF2": [9.5, 10.0, 10.3], "r²SCAN+rVV10": [10.6, 10.8, 11.0], "optB88-vdW": [8.6, 9.2, 9.6], "RPBE": [8.2, 8.9, 9.4], "range": [2.4, 1.9, 1.6], "range_without_RPBE": [2.0, 1.6, 1.4]}}, "from_the_gas": {"about": "Of an ideal gas that is trapped at every collision, and then either leaves or takes this step, on 15 sites a nm². It assumes a free way to where the path begins, which may be a ready hole in the layer, so the real chance may be orders of magnitude lower.", "collisions_per_site_and_s_at_10_Pa": [5700.0, 5200.0, 4800.0], "log10_chance_per_collision_if_the_way_in_is_free": {"rev-vdW-DF2": [0.0, 0.0, 0.0], "r²SCAN+rVV10": [0.0, 0.0, 0.0], "optB88-vdW": [0.0, 0.0, 0.0], "RPBE": [-21.5, -19.0, -17.2], "range": [21.5, 19.0, 17.2], "range_without_RPBE": [0.0, 0.0, 0.0]}}}, "in_rev-vdW-DF2": {"apart": {"Al(CH3CH(CH2)CH3)3*": "Al to 2 Al; C to 1 Al"}, "along_the_path": {"before": {"eV_against_the_top_on_the_structures_mesh": -0.06, "parting_Al1–C28_Å": 2.19, "bonded": "Al to 2 Al and 1 Cu; C to 1 Al"}, "top": {"eV_against_the_top_on_the_structures_mesh": 0.0, "parting_Al1–C28_Å": 2.63, "bonded": "Al to 3 Al and 1 Cu; C to 1 Al"}, "after": {"eV_against_the_top_on_the_structures_mesh": -0.11, "parting_Al1–C28_Å": 3.49, "bonded": "Al to 4 Al and 1 Cu; C to 1 Al"}}, "at_the_top": {"bonds_to_the_slab_Å": {"Al1–Cu(s)": [2.63], "Al1–Al(s)": [2.76, 2.98, 3.1], "C28–Al(s)": [2.14]}, "own_bonds_Å": {"Al1–C2": 2.03, "C2–C5": 1.54, "C5–C7": 1.53, "C5–C11": 1.54, "Al1–C15": 2.05, "C15–C18": 1.54, "C18–C20": 1.53, "C18–C24": 1.53, "C28–C31": 1.54, "C31–C33": 1.54, "C31–C37": 1.53}, "bader_charge_e": -0.55, "bader_charges_e": {"Al1": 1.8, "C2": -0.63, "C5": 0.08, "C7": 0.01, "C11": 0.02, "C15": -0.63, "C18": 0.09, "C20": 0.01, "C24": 0.02, "C28": -0.73, "C31": 0.09, "C33": 0.02, "C37": 0.01}, "work_function_eV": {"the_layer_alone": 2.56, "with_it": 2.78}, "wavenumbers_cm-1": "86i 38 57 59 66 73 79 83 94 99 109 116 126 159 171 178 199 225 235 238 256 258 271 290 299 326 333 362 370 389 394 412 419 502 549 559 582 588 629 804 807 813 890 896 896 927 929 935 937 939 942 988 990 1005 1036 1043 1048 1132 1140 1147 1150 1151 1154 1187 1192 1199 1287 1290 1295 1299 1303 1309 1332 1337 1338 1351 1352 1356 1364 1373 1385 1421 1424 1425 1428 1429 1432 1439 1441 1442 1445 1448 1448 2791 2830 2845 2859 2893 2899 2900 2902 2905 2907 2914 2915 2918 2960 2961 2963 2964 2967 2968 2970 2978 2978 2982 2983 2988 2990 3000", "to_the_nearest_spectators_Å": ["H4–H(l) 2.04", "H26–H(l) 2.42", "H38–H(l) 2.46"], "structure_Å": "Al1 0.00 0.00 1.52; C2 -1.46 0.22 2.92; H3 -0.90 0.62 3.79; H4 -1.63 -0.84 3.17; C5 -2.82 0.93 2.86; H6 -3.29 0.72 1.87; C7 -2.70 2.45 3.00; H8 -2.11 2.89 2.19; H9 -2.22 2.71 3.96; H10 -3.70 2.93 2.97; C11 -3.79 0.40 3.93; H12 -3.37 0.57 4.94; H13 -4.76 0.91 3.87; H14 -3.96 -0.68 3.82; C15 1.50 -1.01 2.48; H16 2.06 -1.72 1.84; H17 2.26 -0.24 2.74; C18 1.12 -1.80 3.75; H19 0.48 -1.16 4.40; C20 0.34 -3.07 3.41; H21 0.00 -3.57 4.33; H22 0.99 -3.78 2.85; H23 -0.53 -2.86 2.78; C24 2.37 -2.16 4.57; H25 2.94 -1.26 4.86; H26 3.04 -2.81 3.96; H27 2.11 -2.71 5.49; C28 0.97 2.39 2.06; H29 -0.10 2.43 2.31; H30 1.17 3.42 1.69; C31 1.77 2.25 3.37; H32 1.50 1.30 3.87; C33 1.39 3.39 4.33; H34 1.65 4.36 3.88; H35 0.30 3.39 4.53; H36 1.91 3.30 5.29; C37 3.28 2.25 3.13; H38 3.59 3.17 2.61; H39 3.60 1.41 2.50; H40 3.83 2.19 4.09; Cu(s) 0.13 -0.14 -1.10; Al(s) -1.77 1.38 -0.44; Al(s) 1.47 1.82 0.06; Al(s) -1.42 -2.00 -0.38; H(l) -2.79 -2.51 3.08; H(l) 4.95 -1.46 3.35; H(l) 4.42 4.72 4.33"}}, "notes": ["On the clean face's lowest proposed path DFT found no saddle, as it only falls towards the products, so there is no top to compare.", "In RPBE the reactant lies above the free molecule at this structure, so barriers and rates from that state mean little there."], "run_times": ["a search for a fragment's layers with the learned potential PET-MAD (230 atoms): 6,052 s on 16 vCPUs (AMD EPYC).", "anneals by molecular dynamics, and relaxations with a learned potential, and not DFT (155 atoms): 140 s on one shared H100.", "relaxations with a learned potential, and not DFT (155 atoms): 2 s on one shared H100.", "rev-vdW-DF2 relaxation of a slab in our DFT code, 5 runs (155 atoms): 174 to 949 s each on 16 vCPUs (AMD EPYC, Intel Xeon).", "rev-vdW-DF2 single point on a slab in our DFT code, with a search for lower electronic states, 3 runs (155 to 195 atoms): 84 to 352 s each on 16 vCPUs (AMD EPYC).", "a search for a fragment's poses with the learned potential PET-MAD (150 atoms): 2,524 s on 16 vCPUs (AMD EPYC).", "a search for a step's saddles with the learned potential PET-MAD, 2 runs (150 to 195 atoms): 2,842 to 2,896 s each on 16 vCPUs (AMD EPYC).", "a search for a fragment's poses among spectators with the learned potential PET-MAD (195 atoms): 4,682 s on 16 vCPUs (AMD EPYC).", "rev-vdW-DF2 search for a saddle and its ends in our DFT code, with the learned potential PET-MAD choosing the steps (195 atoms): 2,013 s on 16 vCPUs (Intel Xeon).", "r²SCAN+rVV10 single point on a slab in our DFT code, with a search for lower electronic states, 2 runs (155 to 195 atoms): 331 to 370 s each on 16 vCPUs (AMD EPYC, Intel Xeon).", "optB88-vdW single point on a slab in our DFT code, with a search for lower electronic states, 2 runs (155 to 195 atoms): 97 to 141 s each on 16 vCPUs (AMD EPYC).", "RPBE single point on a slab in our DFT code, with a search for lower electronic states, 2 runs (155 to 195 atoms): 56 to 86 s each on 16 vCPUs (AMD EPYC).", "rev-vdW-DF2 force constants of an adsorbate by finite differences in our DFT code, 7 runs (195 atoms): 801 to 3,912 s each on 16 vCPUs (AMD EPYC, Intel Xeon)."]}